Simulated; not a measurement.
{"formula": "Zr2InB2", "space_group": "Cmmm", "property": "Bader charges", "method": {"name": "r²SCAN, with Bader's analysis of the density", "program": "our DFT code", "known_error": "In our tests on over 100 crystals, our DFT code's and VASP's mean charges of an element differed by 0.01 e in the median, and by about 0.3 e at most, in perchlorates, where our DFT code's match a calculation with all the electrons."}, "notes": ["A Bader charge is not an oxidation state: in a salt it's usually smaller, and in an alloy it also counts how the atoms share the space.", "Our own script averages the atoms' charges, and gives any maximum of the density on a bond between two like atoms of a non-metal or metalloid to those atoms.", "Electrons between the atoms, as in an electride, count as an atom's unless the density has a maximum there."], "structure": {"cell": {"a": 3.137, "b": 14.398, "c": 3.403}, "sites": [["Zr", "4i", 0, 0.1522, 0], ["In", "2c", 0.5, 0, 0.5], ["B", "4j", 0, 0.2734, 0.5]], "relaxed_in": "r²SCAN", "starting_structure": "a calculated one from the Open Quantum Materials Database"}, "values": {"mean_charges_e": {"Zr": 1.42, "In": -0.75, "B": -1.04}, "mean_basin_volumes_Å3": {"Zr": 14.5, "In": 26.3, "B": 10.8}}, "ground_state": {"method": "r²SCAN", "program": "our DFT code", "energy_above_hull_meV_per_atom": 72, "magnetic_order": "none"}, "run_times": {"this_property": ["Our DFT code, r²SCAN single point with Bader charges (5 atoms, 1,296 k-points): 13 s on 4 vCPUs (AMD EPYC)."]}}